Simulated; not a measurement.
{"formula": "SrFeGe3", "space_group": "I4mm", "property": "magnetic ground state among collinear orders", "method": {"name": "r²SCAN", "program": "dft", "known_error": "On metals of V to Ni other than oxides and halides in our tests, it told rightly whether a magnet has a net moment or is an antiferromagnet in 82 of 96, made strong magnets' net moments 14% too large on average, and gave moments to 13 of 22 that have no magnetic order. Its competing phases and elements may have used any of our builds. Put on one zero, their energies agreed within 0.13 meV per atom in nine of ten, but about one magnetic run in fifty ended in another state."}, "notes": ["The moments are spins alone, and a site's is that within a sphere whose radius is about 0.4 of its atom's shortest bond.", "A label such as Ge1 counts that element's sites, in the structure's order.", "r²SCAN puts the magnetic metals Cr, Fe and Co too low in energy beside many of their compounds, so one that has been made can seem unstable, most of all where that element is among its competing phases.", "Plain r²SCAN's moments in the antiferromagnetic metals that we tested were about right where the measured ones are large, but 1 to 2 μB too high where those are about 2 μB or less. Plain r²SCAN also gives moments, small or large, to many metals that have no magnetic order."], "caution": "Some of these results are doubtful; see the notes after them.", "values": {"magnetic_order": "antiferromagnetic", "kind_of_order_is_decided_in_this_method": true, "net_moment_μB_per_formula_unit": 0.0, "site_moments_μB": {"Fe": [2.21, -2.21], "Ge1": [0.07, -0.07], "Ge2": [0.04, -0.04]}, "list_of_orders": [{"order": "parallel spins", "energy_meV_per_magnetic_atom": 0}, {"order": "spins opposed in none of the Fe–Fe pairs at 4.44 Å and half at 5.91 Å", "energy_meV_per_magnetic_atom": 28}, {"order": "the ground state's order (spins opposed in none of the Fe–Fe pairs at 4.44 Å and all at 5.91 Å)", "energy_meV_per_magnetic_atom": 28}, {"order": "spins opposed in half of the Fe–Fe pairs at 4.44 Å and half at 5.91 Å", "energy_meV_per_magnetic_atom": 40}, {"order": "spins opposed in all of the Fe–Fe pairs at 4.44 Å and half at 5.91 Å", "energy_meV_per_magnetic_atom": 64}]}, "structure": {"cell": {"a": 4.454, "c": 10.042}, "sites": [["Sr", "2a", 0, 0, 0], ["Fe", "2a", 0, 0, 0.3461], ["Ge", "2a", 0, 0, 0.5846], ["Ge", "4b", 0, 0.5, 0.2454]], "relaxed_in": "r²SCAN", "starting_structure": "a calculated one from the Alexandria database"}, "ground_state": {"method": "r²SCAN", "program": "dft", "energy_above_hull_meV_per_atom": 142}, "notes_on_the_results": {"notes": ["By their coarse meshes of k-points, the list's energies can be several meV off.", "Spins are parallel out to 4.45 Å, and opposed in all of the Fe–Fe pairs at 5.93 Å and in none at 6.30 Å. The spins form alternating (001) layers, 5.0 Å apart.", "This is the lowest state found from ten collinear starts. The list's distances and energies, per Fe, are from rougher runs with fewer k-points, on the structure relaxed from parallel spins. With the two compared states relaxed and with the full k-points, this state lies 9.8 meV per Fe below parallel spins. The list leaves out the state without moments, which lies at +302.", "This order ends lower than in the list, after a relaxation that shifts atoms by up to 0.07 Å."]}}